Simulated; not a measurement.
{"formula": "HfB2O5", "space_group": "P2_1/c", "property": "relaxed structure and ground state", "method": {"name": "revPBE", "program": "dft", "in_general": "The crystal is relaxed with density functional theory in a plane-wave PAW code, using revPBE, a GGA functional, with spin. DFT starts from a learned potential's guess (PET-MAD or PET-OMat) where that lies near the starting structure, and from the starting structure too where the guess goes far. A few collinear magnetic orders are tried wherever a moment survives, and the relaxation keeps the starting symmetry unless such an order lowers it. All this is at 0 K, for perfectly ordered crystals, without zero-point energy, spin–orbit coupling, a Hubbard U or long-range dispersion forces."}, "structure": {"cell": {"a": 4.451, "b": 6.997, "c": 9.092, "beta": 90.54}, "sites": [["Hf", "4e", 0.0001, 0.1114, 0.1703], ["B", "4e", 0.4678, 0.0876, 0.6679], ["B", "4e", 0.4704, 0.7302, 0.5759], ["O", "4e", 0.2113, 0.5901, 0.8194], ["O", "4e", 0.2279, 0.5993, 0.5321], ["O", "4e", 0.3091, 0.1543, 0.8093], ["O", "4e", 0.3311, 0.6033, 0.1503], ["O", "4e", 0.3515, 0.223, 0.5564]], "relaxed_in": "revPBE", "starting_structure": "a calculated one from the Materials Project", "before_relaxation": {"space_group": "P2_1/c", "cell": {"a": 4.373, "b": 6.889, "c": 8.959, "beta": 90.62}, "sites": [["Hf", "4e", 0.0008, 0.1119, 0.1705], ["B", "4e", 0.464, 0.0869, 0.6668], ["B", "4e", 0.4731, 0.7287, 0.5762], ["O", "4e", 0.2123, 0.5904, 0.8201], ["O", "4e", 0.2306, 0.5965, 0.5317], ["O", "4e", 0.3034, 0.155, 0.8086], ["O", "4e", 0.329, 0.6052, 0.1508], ["O", "4e", 0.3464, 0.2224, 0.5553]]}}, "values": {"volume_Å3_per_atom": 8.85, "density_g_per_cm3": 6.57, "formation_energy_eV_per_atom": -2.61, "band_gap_eV": 4.47, "least_direct_gap_eV": 4.59, "magnetic_order": "none"}, "notes_on_the_results": {"notes": ["Relaxed HfB₂O₅: space group P2_1/c, 32 atoms in the primitive cell, 8.85 Å³ per atom, 6.57 g/cm³", "Neighbours: Hf has 8 O at 2.09 to 2.48 Å [1 more O at 3.27 Å]. B1 and B2 have 4 O at 1.43 to 1.55 Å. O1 and O2 have 1 B at 1.43 to 1.47 Å and 2 Hf at 2.09 to 2.29 Å. O3 has 2 B at 1.52 and 1.55 Å (112° apart) and 2 Hf at 2.32 and 2.48 Å. O4 and O5 have 2 B at 1.48 to 1.49 Å (121 to 126° apart) and 1 Hf at 2.21 Å. The shortest Hf–Hf distance is 3.47 Å.", "Formation energy: −2.610 eV per atom, from hcp Hf (space group P6_3/mmc), α-rhombohedral B (space group R-3m) and O₂ molecules.", "Magnetism: no moments survive from a start with parallel spins.", "Band gap (revPBE): 4.47 eV, indirect, from the zone-boundary point k = (0.5, 0, 0) to Γ. The least direct gap is 4.59 eV, at a point near k = (0, 0.27, 0). Here k is in the reciprocal axes of the conventional cell."]}, "run_times": {"this_calculation": ["The learned potential PET-MAD, first guess at the structure, which DFT may not use (32 atoms): 17 s on 4 vCPUs (Intel Xeon).", "revPBE single point (32 atoms, 36 k-points, spin-polarised): 20 s on 4 vCPUs (AMD EPYC).", "revPBE single point (32 atoms, 144 k-points): 17 s on 16 vCPUs (AMD EPYC).", "revPBE relaxation (32 atoms, 36 k-points, 7 steps): 14 s on 16 vCPUs (AMD EPYC).", "revPBE single point with band energies, 2 runs (32 atoms, 36 k-points): 7 s (bands at 30 k-points) and 11 s (bands at 90 k-points) on 16 vCPUs (AMD EPYC).", "Together these used 16 vCPU-minutes."]}}